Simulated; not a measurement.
{"formula": "HfRh3B", "space_group": "Pm-3m", "property": "electric field gradients and quadrupole couplings", "method": {"name": "r²SCAN", "program": "dft", "known_error": "In our tests on 74 crystals, 83 quadrupole couplings of various elements lay typically 10% from the measured ones, and within 25% four times in five, though small ones can be far off."}, "notes": ["The gradients are for atoms at rest. Vzz is the tensor's principal value of largest size.", "Spin–orbit coupling is left out, which can move the gradients at and beside Hf. In our tests it moved some heavy elements' by next to nothing, and Bi's in Bi₂Se₃ by over half."], "caution": "The crystal's structure or ground state is in some doubt; see the notes after the results.", "values": {"sites": {"Hf": {"Vzz_1e21_V_per_m2": 0.0}, "Rh": {"Vzz_1e21_V_per_m2": -3.39, "asymmetry": 0.0, "Vzz_axis": "along ⟨100⟩ (towards a neighbouring B)"}, "B": {"Vzz_1e21_V_per_m2": 0.0}}}, "structure": {"cell": {"a": 4.096}, "sites": [["Hf", "1a", 0, 0, 0], ["Rh", "3c", 0, 0.5, 0.5], ["B", "1b", 0.5, 0.5, 0.5]], "relaxed_in": "r²SCAN", "starting_structure": "a calculated one from the Materials Project"}, "ground_state": {"method": "r²SCAN", "program": "dft", "energy_above_hull_meV_per_atom": 43, "magnetic_order": "none"}, "notes_on_the_results": {"notes": ["By Löwdin's projections, Rh's d orbitals hold 8.31 electrons, and dxy + dx²−y² − (dxz + dyz)/2 − dz² is +0.30, with z along the axis of Vzz. These counts move charge from anions to cations, so they compare only between sites with like neighbours, and to about 0.03 electron. A positive imbalance makes Vzz more positive, but uneven p orbitals, which aren't counted, often outweigh it.", "The remaining notes are on the crystal's structure and ground state.", "The ground state's bands, in r²SCAN, touch or overlap only slightly, and that functional can close a real gap."]}, "run_times": {"this_property": ["r²SCAN single point with electric field gradients, 2 runs (5 atoms): 11 s (2,916 k-points) and 16 s (5,488 k-points) on 4 vCPUs (Intel Xeon).", "r²SCAN single point (5 atoms, 1,372 k-points): 8 s on 4 vCPUs (Intel Xeon).", "Together these used 2.3 vCPU-minutes."]}}